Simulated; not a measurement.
{"formula": "ThCr2Si2", "space_group": "I4/mmm", "property": "Bader charges", "method": {"name": "r²SCAN, with Bader's analysis of the density", "program": "our DFT code", "known_error": "In our tests on over 100 crystals, our DFT code's and VASP's mean charges of an element differed by 0.01 e in the median, and by about 0.3 e at most, in perchlorates, where our DFT code's match a calculation with all the electrons."}, "notes": ["A Bader charge is not an oxidation state: in a salt it's usually smaller, and in an alloy it also counts how the atoms share the space.", "Our own script averages the atoms' charges, and gives any maximum of the density on a bond between two like atoms of a non-metal or metalloid to those atoms.", "Electrons between the atoms, as in an electride, count as an atom's unless the density has a maximum there.", "The values leave out spin–orbit coupling.", "The remaining notes are on the crystal's structure and ground state.", "r²SCAN can give a metal moments that are too large, or that the real one lacks, and can choose the wrong order.", "r²SCAN's large moments on Cr made several metals' volumes over 5% too large in our tests."], "values": {"mean_charges_e": {"Th": 1.69, "Cr": 0.42, "Si": -1.27}, "mean_basin_volumes_Å3": {"Th": 22.2, "Cr": 13.4, "Si": 20.3}}, "structure": {"cell": {"a": 4.141, "c": 10.472}, "sites": [["Th", "2a", 0, 0, 0], ["Cr", "4d", 0, 0.5, 0.25], ["Si", "4e", 0, 0, 0.3845]], "relaxed_in": "r²SCAN", "starting_structure": "a calculated one from the Materials Project"}, "ground_state": {"method": "r²SCAN", "program": "our DFT code", "energy_above_hull_meV_per_atom": 0, "magnetic_order": "antiferromagnetic"}, "run_times": {"this_property": ["Our DFT code, r²SCAN single point with Bader charges (5 atoms, 972 k-points, spin-polarised): 56 s on 4 vCPUs (AMD EPYC)."]}}